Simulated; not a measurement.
{"material": "amorphous Si₅₃B₃₄H₁₃ at 2.191 g/cm³", "nominal_atomic_percent": {"B": 34.0, "H": 13.0, "Si": 53.0}, "how_its_cells_were_made": "Learned potentials (NEPs) cooled 6 melts of about 110 atoms (starting temperature 2200 to 2500 K) at 5.3 to 20 K/ps, at the stated density. Of several coolings of each, the amorphous one of lowest energy was annealed by the learned potential PET-MAD. The amorphous ones were 6 from NEP89. VASP, in r²SCAN+rVV10 without spin, then relaxed each glass's atoms at 0 K. Springs hindered gas molecules from forming while it was hot. The density is an input. So fast a quench leaves far more dangling bonds than a real film has, and the composition may really crystallise or unmix.", "cell": "Number 6 of 6. One cell's values scatter about the glass's.", "atoms_in_the_cell": {"B": 37, "H": 15, "Si": 58}, "structure": {"method": "A learned potential's quench, last relaxed in r²SCAN+rVV10 by our DFT code.", "cubic_cell_side_angstrom": 11.571, "positions_angstrom": {"B": [[2.21, 3.83, 3.0], [1.24, 2.61, 3.82], [0.42, 1.64, 2.6], [7.73, 4.73, 8.19], [4.42, 11.42, 7.93], [7.06, 10.26, 7.43], [4.22, 6.09, 10.89], [1.09, 4.92, 2.16], [4.43, 4.31, 6.74], [8.14, 4.02, 9.81], [3.59, 8.96, 4.71], [0.87, 2.2, 0.95], [2.08, 2.18, 2.3], [8.87, 5.35, 10.77], [8.95, 6.84, 9.84], [7.19, 0.44, 7.67], [2.01, 3.65, 1.25], [10.85, 2.64, 1.71], [11.09, 2.9, 3.47], [4.78, 10.15, 9.1], [6.44, 5.97, 8.39], [7.67, 10.74, 9.04], [5.57, 1.23, 7.82], [8.19, 6.44, 8.26], [0.68, 1.1, 11.12], [6.42, 4.48, 9.35], [5.7, 2.81, 6.77], [5.78, 11.36, 6.76], [11.04, 4.28, 2.39], [0.29, 3.9, 0.88], [7.67, 6.63, 11.15], [9.19, 5.2, 9.03], [5.24, 9.82, 7.49], [7.58, 4.61, 4.56], [0.65, 4.25, 3.73], [6.4, 9.43, 8.84], [5.81, 6.01, 10.16]], "H": [[4.57, 9.05, 3.97], [0.82, 0.4, 5.09], [1.59, 2.2, 4.87], [3.45, 0.39, 4.13], [5.74, 11.53, 5.58], [10.71, 9.79, 3.25], [3.52, 2.07, 5.0], [10.01, 0.26, 4.18], [10.06, 5.02, 2.24], [8.53, 7.02, 7.27], [3.22, 4.27, 3.46], [3.21, 10.07, 5.04], [9.66, 5.09, 0.05], [0.18, 0.49, 2.8], [10.22, 2.67, 4.25]], "Si": [[0.42, 10.82, 0.48], [0.88, 5.14, 5.5], [2.18, 10.26, 2.01], [5.24, 1.14, 11.23], [10.79, 6.3, 6.48], [5.58, 4.18, 1.57], [8.62, 0.3, 4.71], [2.34, 0.17, 7.93], [5.53, 0.57, 1.87], [10.62, 1.86, 7.55], [4.16, 8.28, 6.52], [1.48, 10.83, 10.0], [6.93, 4.72, 11.32], [1.73, 1.82, 9.5], [3.99, 9.22, 1.0], [9.12, 1.62, 1.2], [2.81, 7.24, 10.05], [5.31, 6.19, 6.73], [0.75, 7.36, 11.27], [10.49, 8.19, 9.88], [3.74, 2.53, 10.24], [8.43, 9.9, 6.02], [9.9, 7.13, 4.51], [8.75, 5.6, 3.28], [0.06, 8.05, 7.8], [11.35, 8.92, 4.28], [5.03, 3.34, 8.53], [10.7, 4.31, 7.93], [7.47, 1.4, 2.93], [9.5, 10.43, 9.98], [9.59, 10.8, 0.8], [0.59, 5.04, 10.85], [1.95, 8.52, 3.58], [6.36, 3.35, 3.6], [5.61, 6.38, 2.49], [1.27, 4.06, 8.89], [7.89, 8.33, 4.43], [10.58, 1.01, 9.79], [8.18, 9.2, 2.17], [3.41, 9.66, 10.39], [3.86, 6.95, 1.13], [7.55, 3.71, 6.43], [6.93, 1.07, 9.58], [2.56, 4.95, 7.15], [1.63, 6.86, 1.89], [4.64, 3.0, 5.17], [0.46, 0.24, 6.51], [6.18, 9.97, 1.24], [2.37, 7.36, 7.77], [6.48, 6.38, 4.68], [10.82, 9.78, 6.41], [6.99, 7.6, 9.47], [7.69, 7.0, 1.55], [8.52, 1.6, 6.65], [3.31, 0.64, 2.67], [3.65, 4.28, 0.16], [6.2, 10.54, 10.56], [8.71, 2.21, 10.51]]}}, "density": {"method": "It's an input.", "g_per_cm3": 2.19}, "pressure": {"method": "The static pressure at that density, in r²SCAN+rVV10 by our DFT code.", "known_error": "It was within 1.5 GPa of VASP's in 19 films. It depends on the quench, and isn't a prediction of a deposited film's stress.", "gpa": -0.2}, "thermal_conductivity": {"method": "Calculated by the harmonic theory of Allen and Feldman, in r²SCAN+rVV10 without spin, by our plane-wave PAW DFT code. That relaxed the cell's atoms again at its volume, to 0.003 eV/Å, and found its force constants by perturbation theory, at 500 eV and the k-point (¼, ¼, ¼). They were interpolated to 4×4×4 wavevectors. The long-ranged forces of the Born charges are left out in this cell, where the filled and empty levels at that k-point, which may be a defect's, lie within 0.5 eV, and the levels there are smeared by 0.05 eV. A mode's diffusivity sums its couplings to the others by the heat flux, and we gave that sum's delta function a Gaussian's standard deviation of 1.4 meV, which is four spacings of the lower half of the modes. The modes have Bose–Einstein statistics, and the structure is frozen at every temperature. Anharmonicity, the long free paths of sound waves, any electrons' heat and a film's interfaces are left out.", "known_error": "It failed its check, and can read far too low. For 17 films of silicon nitride, silicon and carbon at room temperature, it gave a median 0.7 of the measured value, and 0.4 to 1.0 for eight in ten. It told them apart no better than one constant does. Hydrogenated silicon came out at a third of the measured value, and a bulk diamond-like carbon at under a tenth. Three carbon films read 0.8 to 1.5 at room temperature, and 0.4 to 0.9 at 100 K.", "cautions": ["Some of these results are doubtful; see the notes after them."], "at_300_k_w_per_m_k": 0.613, "along_x_y_and_z_at_300_k_w_per_m_k": [0.611, 0.596, 0.631], "by_temperature_w_per_m_k": {"100 K": 0.356, "150 K": 0.474, "200 K": 0.543, "250 K": 0.585, "300 K": 0.613, "400 K": 0.643, "500 K": 0.659, "600 K": 0.669}, "notes_on_the_results": {"cautions": ["In this cell, halving or doubling the Gaussian changes the value at 100 K by 16%."]}}, "run_times": ["r²SCAN+rVV10 relaxation, perturbation theory and Allen–Feldman sums in our DFT code (110 atoms): 590 s on 16 vCPUs (AMD EPYC)."]}